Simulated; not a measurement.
{"stack_from_the_bottom_up": "W(110) | about 12 F atoms per nm² | W(110)", "subject": "The electrical resistance and the adhesion of a join that holds foreign atoms, such as an etch, a precursor or the air leaves, as at the floor of a via in a chip's wiring.", "series": ["Conductors on both sides of about 12 F atoms per nm² (what changes is the conductor)", "F between two crystals of W(110) (what changes is its amount)", "About 12 foreign atoms per nm² between two crystals of W(110) (what changes is their element)"], "method": {"structure": "Plane-wave PAW r²SCAN in our DFT code, at 0 K, with a smooth cutoff centred on 570 eV and no spin–orbit coupling. The slab has 89 atoms and 57 Å², with vacuum beyond it and a dipole correction. Its crystals share one plane lattice, at which each bulk was relaxed along the normal. Each lead's outer planes keep that bulk's spacing, and the upper ones move as one block. The rest was relaxed with 14 k-points in the plane and 0.2 eV of Gaussian smearing, without spin.", "search": "The learned potentials PET-MAD-XS and PET-MAD proposed forms, in 720 relaxations and short anneals. Those varied each crystal's translation and twin, the foreign atoms' places, and the number of each lead's atoms at its face (by whole formula units), which come from or go to its bulk. 4 of 4 independent searches ended within 0.01 J/m² of PET-MAD's lowest. r²SCAN relaxed 12 forms, and the lowest that kept both leads' crystals whole is given, whose start PET-MAD had put 0.01 J/m² over its own. The faces, their orientation and the repeat were chosen, and the foreign atoms were kept at the join and from forming a gas's molecules, so their loss wasn't tried.", "resistance": "Landauer transmission at zero bias between two semi-infinite perfect crystals, from plane-wave PAW DFT in our DFT code, in r²SCAN, PBEsol, LAK (the meta-GGA of Lebeda, Aschebrock and Kümmel) and PBEsol+SOC (with spin–orbit coupling), all on one structure. The junction's potential comes from a slab of 169 atoms, with about 15 Å or more of each crystal, k-points that span 38 Å or more, a Gaussian smearing of 0.1 eV and no search for lower electronic states. Each crystal's potential comes from a bulk run of its own. The plane waves fade out smoothly around 570 eV in r²SCAN, 510 eV in PBEsol, 570 eV in LAK and 510 eV in PBEsol+SOC. The conductance per area, G, is averaged over the electrons' energies at 300 K, with the atoms at rest, and is summed over 100 inequivalent k-points in r²SCAN, on a fixed mesh of 14×14. With G₁ and G₂ the perfect crystals' ballistic conductances, the specific resistance is 1/G − (1/G₁ + 1/G₂)/2, a formula that takes the arriving electrons' directions to be randomised. 1 fΩ m² is 10⁻¹⁵ Ω m².", "adhesion": "The work of separation is the least that was found for a cut at the join, with the foreign atoms free to take any place on either face, so a fast crack may need more. The leads' atoms only relax after each such move, though that can rebuild a face. None comes from or goes to the bulk on parting, so the faces keep any vacancies of the join. The potentials relaxed 994 partings, and r²SCAN their best 6. Those came from two independent searches, whose works differed by 0.09 J/m² (5.8%). They tried other places for the foreign atoms only in cuts that ran among them or within about a plane of the nearest, though then from any depth, and only relaxed the other cuts. Each half keeps the stack's plane lattice, and was shaken and relaxed by r²SCAN, with no other search for reconstructions. The energies are single points with 30 k-points and 0.15 eV of smearing, extrapolated to none, each with a search for lower electronic states, which tries other magnetic orders in r²SCAN only. PBEsol and RPBE use r²SCAN's structures, scaled evenly to their own mean volume of the two leads."}, "checks_and_errors": {"resistance": "This method missed its lab check. On sharp joins of 27 pairs of elemental metals, the main method differed from the resistances measured in cold, mostly sputtered multilayers by a factor of 1.8 on average, with 16 too high, and several off by over threefold. A magnet counted by a quarter of the sum of its two spins' resistances. Without the 4 pairs that mix most in those samples the mean factor was 1.6. Where two pairs' measurements differ by over 75%, it ordered them rightly 83% of the time. Through a layer of h-BN it was many orders of magnitude under the one measurement, whose transferred sheet may not have been in clean contact. We found no usable measurement for a conducting liner, a residue or a compound's join. As a second code, SIESTA with TBtrans repeated 88 of our smaller junctions in PBEsol, on the same structures and by the same formula. Of those, 53 had a liner or residue, and 81 were drawn at random. It gave no result on 2 more. It hadn't finished 2 more. Our DFT code's whole resistance differed from SIESTA's by a median 1.9%, and by at most 17%.", "adhesion": "Works of adhesion missed our lab check, on 12 similar pairs, nearly all with Cu. Clean cells at 0 K differed from the measurements, most of which were made hot, by 99% of their size on average (10 too high).", "our_tests_of_these_stacks": "In 12 stacks, longer leads with refined k-points moved the resistance by under 4%, but by 9% through graphene. In eight, denser k-points moved the work by under 1%. The structure is far less sure. Nearly tied forms have differed twofold in resistance. In ten such joins a repeat of 1.6 to 2 times the area, with nearly the same amount, changed the resistance by a median 11% and by up to 33%. It changed the work by a median 11% and by up to 43%, except that the weakest join's doubled. Those changes include any misses of the searches. In 12 drawn at random, a search of twice the effort from another seed ended over 0.01 J/m² lower twice and higher twice, by up to 0.09 J/m² (about 4% of a typical work). ", "limits": "A join with foreign atoms is in the lowest form that was found with the conductors' faces free to rearrange, and not as a process would leave it. Leads of one conductor are aligned or twinned, so their clean join has no ordinary grain boundary and little or no resistance, whereas two conductors' has its own. The repeat is too small for wide islands. Semilocal functionals can make an oxide or a halide conduct too well."}, "layers_in_r²SCAN": {"lower W": {"crystal": "bcc", "surface_cells": 8, "principal_strains_in_the_plane_percent": [0.0, 0.0], "strain_along_the_normal_percent": 0.0}, "F": {"atoms": {"F": 7}, "atoms_per_nm2": 12.3, "range_of_their_heights_A": 0.0}, "upper W": {"crystal": "bcc", "surface_cells": 8, "principal_strains_in_the_plane_percent": [0.0, 0.0], "strain_along_the_normal_percent": 0.0, "least_angle_between_its_closest_rows_and_those_of_the_crystal_below_deg": 0}, "the_conductor's_atoms_at_the_join_beyond_two_perfect_faces": 2}, "resistance": {"by_method": {"r²SCAN": {"specific_resistance_fOhm_m2": 3.13, "conductance_per_fOhm_m2": 0.2284, "perfect_crystal's_ballistic_conductance_per_fOhm_m2": 0.801, "percent_of_channels_reflected": 71.5, "change_in_the_resistance_on_every_other_k_point_percent": 2.8}, "PBEsol": {"specific_resistance_fOhm_m2": 2.75, "conductance_per_fOhm_m2": 0.2582, "perfect_crystal's_ballistic_conductance_per_fOhm_m2": 0.89, "percent_of_channels_reflected": 71.0, "change_in_the_resistance_on_every_other_k_point_percent": 0.5}, "LAK": {"specific_resistance_fOhm_m2": 3.54, "conductance_per_fOhm_m2": 0.201, "perfect_crystal's_ballistic_conductance_per_fOhm_m2": 0.697, "percent_of_channels_reflected": 71.1, "change_in_the_resistance_on_every_other_k_point_percent": -0.5}, "PBEsol+SOC": {"specific_resistance_fOhm_m2": 3.52, "conductance_per_fOhm_m2": 0.2058, "perfect_crystal's_ballistic_conductance_per_fOhm_m2": 0.746, "percent_of_channels_reflected": 72.4, "change_in_the_resistance_on_every_other_k_point_percent": -0.2}}, "range_across_methods_as_percent_of_their_mean": 24.4, "what_it_adds_to_a_via_of_10_by_10_nm_in_r²SCAN_ohm": 31.3}, "adhesion": {"the weakest cut": {"work_of_separation_J_m2": {"r²SCAN": 1.56, "PBEsol": 1.58, "RPBE": 0.65}, "F_atoms_on_each_half": {"lower": 3, "upper": 4}, "outer_layers_of_each_relaxed_half_ending_at_its_face": {"lower": "8 W / 3 W / 3 F", "upper": "8 W / 7 W / 4 F"}, "work_functions_of_the_parted_faces_in_r²SCAN_eV": {"lower half": 5.93, "upper half": 4.76}}}, "other_low_forms": [{"r²SCAN_energy_over_the_given_form_J_m2": 0.031, "the_conductor's_atoms_at_the_join_beyond_two_perfect_faces": 0, "r²SCAN_specific_resistance_fOhm_m2": 9.98}], "with_copper_for_comparison": {"Cu(111) | about 12 F atoms per nm² | Cu(111)": {"specific_resistance_fOhm_m2": {"r²SCAN": 7.28, "PBEsol": 5.75, "LAK": 8.0}, "work_of_separation_J_m2": {"r²SCAN": 0.87, "PBEsol": 0.69, "RPBE": 0.22}}}, "bonds_and_charges_in_r²SCAN": {"F": {"its_atoms": {"F": {"atoms": 7, "mean_bader_charge_e": -0.75}}, "their_neighbours": {"F-F": {"shortest_A": 2.63}, "F-W": {"shortest_A": 2.12, "within_2.42_A": {"for_each_atom": 2.9, "mean_A": 2.19}}}, "the_leads'_atoms_within_its_range_of_heights": {"W": {"atoms": 2, "mean_bader_charge_e": 0.75}}, "the_leads'_atoms_that_it_touches_beyond_that_range": {"W": {"atoms": 14, "mean_bader_charge_e": 0.23}}}, "the leads' deeper relaxed planes": {"lower W": {"W": {"atoms": 16, "mean_bader_charge_e": 0.02}}, "upper W": {"W": {"atoms": 16, "mean_bader_charge_e": 0.02}}}, "net_bader_charge_e_per_nm2": {"F": -9.2}}, "notes": ["From the bottom up, the repeat's layers of atoms around the F are 8 W / 7 F + 2 W / 8 W, with 2.2 and 2.2 Å between their mean heights. The plane there that the fewest bonds between the leads' atoms cross has 26% as many as in the lower crystal, counting a bond as fading from 2.83 to 3.16 Å.", "On parting, 1 W of the leads moved by over 1 Å (up to 2.8), and the work includes whatever that rebuilding gains."], "structure": {"about": "The relaxed slab. Its first 16 atoms and its next 16 are perfect crystal, which the lower and the upper lead continue.", "cell_A": [[7.7624, 0.0, 0.0], [2.5875, 7.3185, 0.0], [0.0, 0.0, 36.0]], "atoms_A": [["W", 5.175, 3.659, 8.741], ["W", 5.175, 6.404, 8.741], ["W", 2.587, 1.83, 8.741], ["W", 2.587, 4.574, 8.741], ["W", 0.0, 0.0, 8.741], ["W", 7.762, 2.744, 8.741], ["W", 7.762, 5.489, 8.741], ["W", 5.175, 0.915, 8.741], ["W", 6.469, 4.574, 6.5], ["W", 3.881, 0.0, 6.5], ["W", 3.881, 2.744, 6.5], ["W", 3.881, 5.489, 6.5], ["W", 1.294, 0.915, 6.5], ["W", 1.294, 3.659, 6.5], ["W", 9.056, 6.404, 6.5], ["W", 6.469, 1.83, 6.5], ["W", 2.59, 4.575, 26.511], ["W", 2.59, 1.83, 26.511], ["W", 5.177, 6.404, 26.511], ["W", 5.177, 3.66, 26.511], ["W", 5.177, 0.915, 26.511], ["W", 7.765, 5.489, 26.511], ["W", 7.765, 2.745, 26.511], ["W", 0.002, 0.001, 26.511], ["W", 3.883, 5.489, 28.752], ["W", 3.883, 2.745, 28.752], ["W", 3.883, 0.001, 28.752], ["W", 6.471, 4.575, 28.752], ["W", 6.471, 1.83, 28.752], ["W", 9.058, 6.404, 28.752], ["W", 1.296, 3.66, 28.752], ["W", 1.296, 0.915, 28.752], ["W", 1.258, 0.891, 15.409], ["W", 1.309, 3.637, 15.421], ["W", 9.057, 6.404, 15.476], ["W", 6.456, 1.853, 15.421], ["W", 6.507, 4.599, 15.409], ["W", 3.865, 0.022, 15.421], ["W", 3.882, 2.745, 15.423], ["W", 3.9, 5.468, 15.422], ["W", 2.576, 1.822, 13.199], ["W", 2.588, 4.574, 13.232], ["W", 2.578, 7.311, 13.231], ["W", 7.763, 2.745, 13.236], ["W", 7.774, 5.497, 13.231], ["W", 5.176, 0.916, 13.232], ["W", 5.188, 3.668, 13.199], ["W", 5.176, 6.404, 13.235], ["W", 3.882, 2.745, 10.986], ["W", 3.88, 5.492, 10.982], ["W", 1.293, 0.914, 10.989], ["W", 1.292, 3.662, 10.982], ["W", 9.057, 6.404, 10.986], ["W", 6.471, 1.827, 10.982], ["W", 6.47, 4.575, 10.989], ["W", 3.884, -0.003, 10.982], ["W", 6.457, 1.853, 19.833], ["W", 9.058, 6.404, 19.777], ["W", 1.31, 3.637, 19.833], ["W", 1.259, 0.891, 19.845], ["W", 3.901, 5.468, 19.832], ["W", 3.883, 2.745, 19.831], ["W", 3.866, 0.022, 19.832], ["W", 6.508, 4.599, 19.845], ["W", 7.765, 2.745, 22.017], ["W", 2.579, 7.311, 22.023], ["W", 2.59, 4.574, 22.021], ["W", 2.577, 1.821, 22.055], ["W", 5.177, 6.404, 22.018], ["W", 5.189, 3.668, 22.055], ["W", 5.177, 0.915, 22.021], ["W", 7.775, 5.497, 22.023], ["W", 1.294, 3.662, 24.271], ["W", 1.295, 0.915, 24.264], ["W", 3.881, 5.492, 24.27], ["W", 3.883, 2.745, 24.267], ["W", 3.885, -0.003, 24.27], ["W", 6.472, 4.575, 24.264], ["W", 6.473, 1.827, 24.271], ["W", 9.058, 6.404, 24.267], ["W", 2.73, 1.927, 17.627], ["F", 3.785, 0.068, 17.627], ["F", 6.772, 4.784, 17.627], ["F", 6.437, 1.948, 17.627], ["F", 1.329, 3.542, 17.627], ["F", 0.994, 0.707, 17.627], ["F", 3.981, 5.422, 17.627], ["F", 9.058, 6.404, 17.627], ["W", 5.036, 3.563, 17.627]]}, "run_times": ["r²SCAN relaxation of a bulk crystal, in our DFT code (1 atoms): 6 s on 8 vCPUs (AMD EPYC).", "r²SCAN relaxation of the bulk crystals on their common plane lattice, in our DFT code (1 atoms): 10 s on 16 vCPUs (AMD EPYC).", "search for the stack's forms with the learned potentials PET-MAD-XS and PET-MAD, 4 runs (87 atoms): 949 to 1,187 s each on 16 vCPUs (AMD EPYC, Intel Xeon).", "r²SCAN relaxation of the stack, in our DFT code, 12 runs (86 to 90 atoms): 19 to 35 s each on one H200.", "r²SCAN single point of a strained bulk crystal, in our DFT code (1 atoms): 22 s on 16 vCPUs (Intel Xeon).", "r²SCAN single point, in our DFT code, 4 runs (43 to 89 atoms): 29 to 49 s each on one H200.", "search for the weakest cut with the learned potentials PET-MAD-XS and PET-MAD, 2 runs (89 atoms): 290 to 527 s each on 16 vCPUs (AMD EPYC).", "r²SCAN relaxation of one of the parted halves, in our DFT code, 6 runs (43 to 46 atoms): 114 to 172 s each on 16 vCPUs (AMD EPYC).", "r²SCAN relaxation of one of the parted halves, in our DFT code, 6 runs (42 to 47 atoms): 13 to 18 s each on one H200.", "PBEsol relaxation of a bulk crystal, in our DFT code (1 atoms): 5 s on 8 vCPUs (AMD EPYC).", "PBEsol single point, in our DFT code, 3 runs (43 to 89 atoms): 20 to 39 s each on one H200.", "RPBE relaxation of a bulk crystal, in our DFT code (1 atoms): 5 s on 8 vCPUs (AMD EPYC).", "RPBE single point, in our DFT code, 3 runs (43 to 89 atoms): 19 to 32 s each on one H200.", "r²SCAN transmission in our DFT code, 2 runs (167 to 169 atoms): 85 to 92 s each on one H200.", "PBEsol transmission in our DFT code (169 atoms): 83 s on one H200.", "LAK transmission in our DFT code (169 atoms): 95 s on one H200.", "PBEsol+SOC transmission in our DFT code (169 atoms): 392 s on one H200."]}